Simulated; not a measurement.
{"material": "Ag(001) on N-ended MoN(11−20) (δ-MoN structure)", "family": "metal films on conducting carbides and nitrides", "design": {"metal": "Ag(001)", "substrate": "MoN(11-20):N"}, "interface": "Ag(001) on N-ended MoN(11−20) (δ-MoN structure)", "metal_structure": "fcc", "model": "A clean film on a clean face, at 0 K. It is strained to a common cell with at least six of its atoms to a layer, and never to a smaller one or a multiple of that, even where the two lattices match, so it usually meets the face at many different sites. The work of adhesion is the work to part them, or twice the metal's surface energy if that is less. The contact angle follows from it by the Young–Dupré equation.", "method": "r²SCAN+rVV10 with PAW at 450 eV, in the DFT code. The learned potential PET-MAD searched for the face's reconstruction and the film's placing, and DFT relaxed the lowest that it found, with the ceramic's lower half held and the film's outer layers rigid. There is no dipole correction. Each material's crystal and surface energy, and an insulator's band edges, were calculated once beforehand, and aren't among this design's timed runs.", "check_against_measurements": {"summary": "The work of adhesion was compared with published wetting, mostly read at second hand (Samsonov 1980, Xiao 1996, Nicholas 1998, Frage 2002, and others). Nearly all is of liquid drops, whose works were divided by 0.78, the median ratio of the liquids' measured tensions to the calculated surface energies. Only six pairs on these crystals were scored, too few for a verdict. Changes between Ag, Cu, Co and Ni on TiN were 0.89 J/m² off, against 1.68 for predicting none. The one change of substrate was 2.7 J/m² off, against a single doubtful angle for Co on ZrN, so the least change is supported only for a change of metal. On TiN and TiC, Ag, Cu, Co and Sn came out 0.5 to 1.2 J/m² too high. Pairs that reacted in the laboratory or were disputed were left out, though some are allowed here, such as Co on TiC. The angle was not scored, and the height is unchecked. Those six are all on the rock salt structure. Two that were found later, Cu on Mo₂C and Ag on Ti₂SnC, were missed by 0.1 and 0.2 J/m². The second was calculated to wet fully, so its value is just twice silver's surface energy. The other structures are unchecked, as are films of Sb, Bi and compounds.", "properties": {"work of adhesion": {"bar": "missed, with an error in a change of 1.30 J/m² where at most 0.45 was allowed, on 4 independent changes where 8 were needed", "least_change_taken_as_resolved": "1.5 J/m²"}}}, "warnings": ["This face's ending names its highest atoms, or an ionic crystal's highest cation, which needn't make up its whole outer plane."], "work_of_adhesion_J_per_m2": 1.07, "work_to_part_J_per_m2": 1.07, "work_to_part_before_sides_relax_J_per_m2": 1.28, "work_to_part_by_PET_MAD_J_per_m2": 0.76, "given_back_as_sides_relax_J_per_m2": {"film": 0.07, "ceramic": 0.14}, "contact_angle_degrees": 100, "metal_surface_energy_J_per_m2": 1.29, "ceramic_surface_energy_mean_of_both_faces_J_per_m2": 2.89, "first_layer_above_highest_ceramic_atom_angstrom": 1.55, "first_layer_to_nearest_ceramic_atom": {"Ag–Mo": {"least_angstrom": 3.13, "mean_angstrom": 3.42, "film_atoms": 14, "film_atoms_near_the_least": 8, "near_means_within_angstrom": 0.35}, "Ag–N": {"least_angstrom": 2.12, "mean_angstrom": 2.5, "film_atoms": 14, "film_atoms_near_the_least": 6, "near_means_within_angstrom": 0.35}}, "in_the_top_angstrom_of_a_cell_of_the_bare_face": "2 N", "area_angstrom2": 111.6, "film_principal_strains": [-0.0171, -0.0232], "angle_as_laid_between_film_shortest_in_plane_bond_and_face_shortest_repeat_degrees": 0.0, "k_mesh": [5, 2, 1], "crystals": ["MoN is indexed in P63mc, with a = 5.723 Å, c = 5.630 Å, as DFT relaxed it. It started from the Crystallography Open Database's entry 1532798, which PET-MAD relaxed first."], "structure_relaxed_by_PET_MAD": {"cell_angstrom": [[0.0, -5.63, 0.0], [19.827, 0.0, 0.0], [0.0, 0.0, 27.078]], "elements": ["Mo", "Mo", "Mo", "Mo", "N", "N", "N", "N", "N", "N", "N", "N", "Mo", "Mo", "Mo", "Mo", "Mo", "Mo", "N", "N", "N", "N", "N", "N", "Mo", "Mo", "Mo", "Mo", "N", "N", "Mo", "Mo", "Mo", "Mo", "Mo", "Mo", "N", "N", "N", "N", "N", "N", "N", "N", "Mo", "Mo", "Mo", "Mo", "N", "N", "N", "N", "N", "N", "Mo", "Mo", "Mo", "Mo", "Mo", "Mo", "Mo", "Mo", "N", "N", "Mo", "Mo", "Mo", "Mo", "N", "N", "N", "N", "N", "N", "N", "N", "Mo", "Mo", "Mo", "Mo", "N", "N", "N", "N", "Mo", "Mo", "N", "N", "Mo", "Mo", "Mo", "Mo", "Mo", "Mo", "N", "N", "Ag", "Ag", "Ag", "Ag", "Ag", "Ag", "Ag", "Ag", "Ag", "Ag", "Ag", "Ag", "Ag", "Ag", "Ag", "Ag", "Ag", "Ag", "Ag", "Ag", "Ag", "Ag", "Ag", "Ag", "Ag", "Ag", "Ag", "Ag", "Ag", "Ag", "Ag", "Ag", "Ag", "Ag", "Ag", "Ag", "Ag", "Ag", "Ag", "Ag", "Ag", "Ag", "Ag", "Ag", "Ag", "Ag", "Ag", "Ag", "Ag", "Ag", "Ag", "Ag", "Ag", "Ag", "Ag", "Ag"], "positions_angstrom": [[12.284, -2.866, 12.48], [2.469, -2.893, 12.49], [17.37, -0.081, 12.491], [7.56, -0.057, 12.479], [15.816, -1.354, 12.493], [5.964, -1.335, 12.482], [13.875, -4.154, 12.483], [4.02, -4.175, 12.495], [17.187, -4.274, 13.714], [8.032, -4.246, 13.616], [11.782, -1.431, 13.611], [2.607, -1.459, 13.716], [12.357, 0.022, 12.46], [2.534, 0.012, 12.48], [17.296, -2.805, 12.476], [7.474, -2.797, 12.453], [14.985, -2.803, 11.195], [5.11, -2.782, 11.211], [13.199, -1.498, 11.163], [3.31, -1.502, 11.139], [16.518, -4.318, 11.139], [6.63, -4.315, 11.164], [10.78, -4.213, 12.434], [0.941, -4.228, 12.422], [0.012, 0.018, 11.213], [9.933, 0.033, 11.137], [19.818, -2.803, 11.217], [9.898, -2.793, 11.142], [18.896, -1.416, 12.418], [9.057, -1.403, 12.427], [14.719, -5.596, 11.211], [4.845, -5.618, 11.197], [17.256, -2.806, 9.746], [7.352, -2.808, 9.735], [12.48, -5.623, 9.737], [2.576, -5.62, 9.748], [10.695, -1.368, 9.746], [0.77, -1.377, 9.779], [19.058, -4.188, 9.777], [9.133, -4.18, 9.742], [14.03, -4.173, 9.728], [4.133, -4.171, 9.735], [15.698, -1.355, 9.734], [5.8, -1.358, 9.728], [17.416, -5.621, 9.601], [7.503, -5.621, 9.601], [12.324, -2.806, 9.601], [2.41, -2.806, 9.601], [18.174, -1.539, 8.288], [8.261, -1.539, 8.288], [11.565, -4.354, 8.288], [1.652, -4.354, 8.288], [16.521, -4.176, 8.288], [6.608, -4.176, 8.288], [10.049, -2.806, 8.288], [0.136, -2.806, 8.288], [14.87, -0.02, 8.288], [4.957, -0.02, 8.288], [14.87, -2.835, 8.288], [4.957, -2.835, 8.288], [19.691, -5.621, 8.288], [9.777, -5.621, 8.288], [13.218, -1.361, 8.288], [3.305, -1.361, 8.288], [12.362, -2.816, 6.882], [2.448, -2.816, 6.882], [17.377, -0.001, 6.88], [7.464, -0.001, 6.88], [15.754, -1.372, 6.889], [5.84, -1.372, 6.889], [13.986, -4.188, 6.888], [4.072, -4.188, 6.888], [18.964, -4.133, 6.86], [9.051, -4.133, 6.86], [10.774, -1.318, 6.861], [0.861, -1.318, 6.861], [12.428, -5.617, 6.649], [2.514, -5.617, 6.649], [17.312, -2.8, 6.65], [7.398, -2.8, 6.65], [13.339, -1.473, 5.532], [3.426, -1.473, 5.532], [11.457, -4.289, 5.5], [1.543, -4.289, 5.5], [14.985, -2.859, 5.676], [5.072, -2.859, 5.676], [16.4, -4.289, 5.532], [6.487, -4.289, 5.532], [19.663, -0.094, 5.665], [9.75, -0.094, 5.665], [0.164, -2.909, 5.664], [10.077, -2.909, 5.664], [14.755, -0.044, 5.676], [4.842, -0.044, 5.676], [18.282, -1.473, 5.5], [8.369, -1.473, 5.5], [15.638, -6.999, 15.108], [12.91, -6.993, 15.425], [9.922, -7.008, 15.113], [7.087, -6.995, 15.301], [4.313, -7.004, 15.24], [1.31, -6.994, 15.426], [18.422, -6.998, 15.211], [15.476, -9.814, 15.235], [12.704, -9.815, 15.302], [9.876, -9.822, 15.119], [6.889, -9.803, 15.42], [4.16, -9.821, 15.117], [1.373, -9.817, 15.2], [18.486, -9.805, 15.424], [16.965, -8.39, 17.382], [14.179, -8.415, 17.402], [11.29, -8.414, 17.364], [8.504, -8.4, 17.361], [5.615, -8.402, 17.403], [2.823, -8.422, 17.389], [-0.019, -8.403, 17.427], [16.974, -5.604, 17.388], [14.184, -5.585, 17.402], [11.294, -5.59, 17.363], [8.508, -5.596, 17.364], [5.621, -5.601, 17.399], [2.832, -5.576, 17.383], [-0.01, -5.587, 17.427], [15.566, -6.999, 19.54], [12.733, -6.999, 19.54], [9.901, -6.999, 19.54], [7.069, -6.999, 19.54], [4.236, -6.999, 19.54], [1.404, -6.999, 19.54], [18.398, -6.999, 19.54], [15.566, -9.814, 19.54], [12.733, -9.814, 19.54], [9.901, -9.814, 19.54], [7.069, -9.814, 19.54], [4.236, -9.814, 19.54], [1.404, -9.814, 19.54], [18.398, -9.814, 19.54], [16.982, -8.407, 21.578], [14.15, -8.407, 21.578], [11.317, -8.407, 21.578], [8.485, -8.407, 21.578], [5.652, -8.407, 21.578], [2.82, -8.407, 21.578], [-0.012, -8.407, 21.578], [16.982, -5.592, 21.578], [14.15, -5.592, 21.578], [11.317, -5.592, 21.578], [8.485, -5.592, 21.578], [5.652, -5.592, 21.578], [2.82, -5.592, 21.578], [-0.012, -5.592, 21.578]]}, "structure_relaxed_by_DFT": {"cell_angstrom": [[0.0, -5.63, 0.0], [19.827, 0.0, 0.0], [0.0, 0.0, 27.078]], "elements": ["Mo", "Mo", "Mo", "Mo", "N", "N", "N", "N", "N", "N", "N", "N", "Mo", "Mo", "Mo", "Mo", "Mo", "Mo", "N", "N", "N", "N", "N", "N", "Mo", "Mo", "Mo", "Mo", "N", "N", "Mo", "Mo", "Mo", "Mo", "Mo", "Mo", "N", "N", "N", "N", "N", "N", "N", "N", "Mo", "Mo", "Mo", "Mo", "N", "N", "N", "N", "N", "N", "Mo", "Mo", "Mo", "Mo", "Mo", "Mo", "Mo", "Mo", "N", "N", "Mo", "Mo", "Mo", "Mo", "N", "N", "N", "N", "N", "N", "N", "N", "Mo", "Mo", "Mo", "Mo", "N", "N", "N", "N", "Mo", "Mo", "N", "N", "Mo", "Mo", "Mo", "Mo", "Mo", "Mo", "N", "N", "Ag", "Ag", "Ag", "Ag", "Ag", "Ag", "Ag", "Ag", "Ag", "Ag", "Ag", "Ag", "Ag", "Ag", "Ag", "Ag", "Ag", "Ag", "Ag", "Ag", "Ag", "Ag", "Ag", "Ag", "Ag", "Ag", "Ag", "Ag", "Ag", "Ag", "Ag", "Ag", "Ag", "Ag", "Ag", "Ag", "Ag", "Ag", "Ag", "Ag", "Ag", "Ag", "Ag", "Ag", "Ag", "Ag", "Ag", "Ag", "Ag", "Ag", "Ag", "Ag", "Ag", "Ag", "Ag", "Ag"], "positions_angstrom": [[12.295, -2.857, 12.465], [2.456, -2.886, 12.479], [17.372, -0.071, 12.477], [7.54, -0.047, 12.463], [15.808, -1.336, 12.506], [5.965, -1.349, 12.498], [13.869, -4.164, 12.5], [4.02, -4.15, 12.508], [17.224, -4.268, 13.725], [7.948, -4.24, 13.629], [11.869, -1.423, 13.624], [2.594, -1.453, 13.728], [12.387, 0.022, 12.466], [2.588, 0.012, 12.505], [17.24, -2.804, 12.502], [7.447, -2.796, 12.464], [14.994, -2.772, 11.186], [5.118, -2.76, 11.192], [13.187, -1.508, 11.158], [3.301, -1.511, 11.133], [16.527, -4.326, 11.13], [6.642, -4.323, 11.159], [10.85, -4.233, 12.373], [0.97, -4.238, 12.44], [0.046, 0.012, 11.21], [9.94, 0.022, 11.109], [19.781, -2.808, 11.211], [9.891, -2.812, 11.117], [18.86, -1.424, 12.435], [8.988, -1.418, 12.36], [14.711, -5.576, 11.191], [4.834, -5.587, 11.186], [17.244, -2.811, 9.776], [7.329, -2.81, 9.753], [12.495, -5.624, 9.755], [2.583, -5.626, 9.778], [10.7, -1.366, 9.744], [0.766, -1.368, 9.773], [19.06, -4.183, 9.771], [9.122, -4.176, 9.735], [14.043, -4.167, 9.733], [4.143, -4.172, 9.735], [15.684, -1.359, 9.734], [5.784, -1.352, 9.733], [17.416, -5.621, 9.601], [7.503, -5.621, 9.601], [12.324, -2.806, 9.601], [2.41, -2.806, 9.601], [18.174, -1.539, 8.288], [8.261, -1.539, 8.288], [11.565, -4.354, 8.288], [1.652, -4.354, 8.288], [16.521, -4.176, 8.288], [6.608, -4.176, 8.288], [10.049, -2.806, 8.288], [0.136, -2.806, 8.288], [14.87, -0.02, 8.288], [4.957, -0.02, 8.288], [14.87, -2.835, 8.288], [4.957, -2.835, 8.288], [19.691, -5.621, 8.288], [9.777, -5.621, 8.288], [13.218, -1.361, 8.288], [3.305, -1.361, 8.288], [12.362, -2.816, 6.882], [2.448, -2.816, 6.882], [17.377, -0.001, 6.88], [7.464, -0.001, 6.88], [15.754, -1.372, 6.889], [5.84, -1.372, 6.889], [13.986, -4.188, 6.888], [4.072, -4.188, 6.888], [18.964, -4.133, 6.86], [9.051, -4.133, 6.86], [10.774, -1.318, 6.861], [0.861, -1.318, 6.861], [12.428, -5.617, 6.649], [2.514, -5.617, 6.649], [17.312, -2.8, 6.65], [7.398, -2.8, 6.65], [13.339, -1.473, 5.532], [3.426, -1.473, 5.532], [11.457, -4.289, 5.5], [1.543, -4.289, 5.5], [14.985, -2.859, 5.676], [5.072, -2.859, 5.676], [16.4, -4.289, 5.532], [6.487, -4.289, 5.532], [19.663, -0.094, 5.665], [9.75, -0.094, 5.665], [0.164, -2.909, 5.664], [10.077, -2.909, 5.664], [14.755, -0.044, 5.676], [4.842, -0.044, 5.676], [18.282, -1.473, 5.5], [8.369, -1.473, 5.5], [15.626, -7.002, 15.11], [12.899, -7.0, 15.481], [9.929, -7.025, 15.184], [7.092, -7.002, 15.258], [4.295, -6.991, 15.288], [1.272, -7.004, 15.427], [18.379, -7.002, 15.193], [15.509, -9.812, 15.279], [12.712, -9.818, 15.263], [9.874, -9.84, 15.19], [6.904, -9.813, 15.48], [4.175, -9.81, 15.122], [1.421, -9.827, 15.18], [18.529, -9.81, 15.433], [16.979, -8.388, 17.359], [14.191, -8.423, 17.394], [11.299, -8.424, 17.36], [8.507, -8.397, 17.357], [5.613, -8.392, 17.392], [2.823, -8.422, 17.365], [-0.011, -8.408, 17.414], [16.98, -5.603, 17.368], [14.193, -5.581, 17.391], [11.297, -5.584, 17.358], [8.504, -5.61, 17.359], [5.614, -5.605, 17.396], [2.823, -5.575, 17.357], [-0.009, -5.593, 17.412], [15.567, -7.0, 19.484], [12.735, -7.0, 19.484], [9.903, -7.0, 19.484], [7.07, -7.0, 19.484], [4.238, -7.0, 19.484], [1.406, -7.0, 19.484], [18.4, -7.0, 19.484], [15.567, -9.815, 19.484], [12.735, -9.815, 19.484], [9.903, -9.815, 19.484], [7.07, -9.815, 19.484], [4.238, -9.815, 19.484], [1.406, -9.815, 19.484], [18.4, -9.815, 19.484], [16.984, -8.408, 21.522], [14.151, -8.408, 21.522], [11.319, -8.408, 21.522], [8.486, -8.408, 21.522], [5.654, -8.408, 21.522], [2.822, -8.408, 21.522], [-0.011, -8.408, 21.522], [16.984, -5.593, 21.522], [14.151, -5.593, 21.522], [11.319, -5.593, 21.522], [8.486, -5.593, 21.522], [5.654, -5.593, 21.522], [2.822, -5.593, 21.522], [-0.011, -5.593, 21.522]]}, "run_times": ["search of a film's placings with PET-MAD (152 atoms): 141 s on 16 vCPUs (AMD EPYC).", "r²SCAN+rVV10 relaxation of a slab, 5 runs (56 to 152 atoms): 68 to 440 s each on 16 vCPUs (AMD EPYC)."]}